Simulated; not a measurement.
{"formula": "Na2LiNpO4", "space_group": "P2/m", "property": "relaxed structure and formation energy", "method": {"name": "r²SCAN+U (U = 1 eV on Np)", "program": "dft", "known_error": "On 18 oxides and halides of Np and Pu in our tests, each left out of the fit of its elements' energies, it missed measured formation enthalpies by 0.04 eV per atom on average, but, partly against estimated enthalpies, it put some halides 0.05 to 0.27 too low."}, "notes": ["A learned potential took the relaxation's first steps, and DFT finished it. No distortion of lower symmetry was looked for, except any that an order of spins or orbitals brings, so the crystal may be unstable against one.", "The values with spin–orbit coupling rest on a further run, with no atom moved and the spins started along c. All the others leave it out.", "The hull is built from a list of measured and predicted phases of these elements, in the same method. Most of those were relaxed by a learned potential and then loosely by DFT, which in a few left the potential's cell as it was.", "The energies of the metals with a U, and of O₂, F₂ and Cl₂, each have a shift that is fitted to measured formation enthalpies.", "A label such as Na1 counts that element's sites, in the structure's order.", "The formation energy is relative to bcc Na, bcc Li, Np's fitted energy and O₂'s fitted energy.", "Our list of phases has no other structure of this formula, so none was compared.", "The moments on neptunium are the spins alone, without the orbital moment, which opposes the spin and is usually as large or larger. The real moments on neptunium, and their order, may be quite different, or they may vanish.", "Neptunium has no stable isotope, so this crystal is radioactive.", "The formation energy isn't corrected for spin–orbit coupling.", "In our tests on NpO₂ and PuO₂, the gap in r²SCAN+U was 0.9 to 1.4 eV too narrow (against the measured gaps in McCleskey et al., J. Appl. Phys. 113, 013515, 2013).", "r²SCAN+U can choose the wrong magnetic order, or give one to a crystal that really has none."], "caution": "Some of these results are doubtful; see the notes after them.", "values": {"formation_energy_eV_per_atom": -2.565, "energy_above_hull_meV_per_atom": 24, "band_gap_eV": 1.94, "gap_is_direct": false, "least_direct_gap_eV": 2.0, "density_g_per_cm3": 5.86, "volume_Å3_per_atom": 12.54, "magnetic_order": "ferromagnetic", "kind_of_order_is_decided_in_this_method": false, "net_moment_μB_per_formula_unit": 2.0, "band_gap_with_spin_orbit_eV": 1.85, "dimensions_of_bonding": 3, "is_polar": false, "nearest_neighbours_Å": {"Np–O": 1.97, "Li–O": 2.05, "Na–O": 2.34}, "neighbours": {"Na1": "6 O (2 at 2.40 and 4 at 2.54 Å) [NaO₆ octahedron, angles 84 to 96°]", "Na2": "6 O (2 at 2.34 and 4 at 2.42 Å) [NaO₆ octahedron, angles 80 to 100°]", "Li": "6 O (2 at 2.05 and 4 at 2.39 Å, the nearest two 180° apart) [LiO₆ octahedron, uneven bonds, angles 84 to 96°]", "Np": "6 O (2 at 1.97 and 4 at 2.27 Å, the nearest two 180° apart) [NpO₆ octahedron, uneven bonds, angles 81 to 99°]", "O1": "1 Np at 1.97 Å, 2 Li at 2.39 Å and 3 Na (1 at 2.40 and 2 at 2.42 Å)", "O2": "1 Li at 2.05 Å, 2 Np at 2.27 Å and 3 Na (1 at 2.34 and 2 at 2.54 Å)"}, "shortest_distances_of_other_pairs_Å": {"Na–Na": 3.18, "Li–Np": 3.18, "Na–Li": 3.31, "Na–Np": 3.31, "Li–Li": 3.45, "Np–Np": 3.45}, "lowest_mixture_of_other_formulas": [{"formula": "Na3NpO4", "space_group": "Fmmm", "share_of_atoms": 0.667, "formation_energy_eV_per_atom": -2.529}, {"formula": "Li6NpO6", "space_group": "R-3m", "share_of_atoms": 0.271, "formation_energy_eV_per_atom": -2.488, "structure_is_by_analogy": true}, {"formula": "NpO2", "space_group": "Fm-3m", "share_of_atoms": 0.062, "formation_energy_eV_per_atom": -3.662, "structure_is_from": "the Materials Project"}], "energy_above_that_mixture_meV_per_atom": 24}, "structure": {"cell": {"a": 5.346, "b": 3.452, "c": 5.638, "beta": 105.41}, "sites": [["Na", "1a", 0, 0, 0], ["Na", "1e", 0.5, 0.5, 0], ["Li", "1f", 0, 0.5, 0.5], ["Np", "1g", 0.5, 0, 0.5], ["O", "2m", 0.2727, 0, 0.7238], ["O", "2n", 0.2618, 0.5, 0.2931]], "relaxed_in": "r²SCAN+U (U = 1 eV on Np)", "before_relaxation": {"source": "a calculated one from the Alexandria database", "space_group": "P2/m", "cell": {"a": 5.409, "b": 3.44, "c": 5.737, "beta": 105.89}, "sites": [["Na", "1a", 0, 0, 0], ["Na", "1e", 0.5, 0.5, 0], ["Li", "1f", 0, 0.5, 0.5], ["Np", "1g", 0.5, 0, 0.5], ["O", "2m", 0.2707, 0, 0.72], ["O", "2n", 0.2677, 0.5, 0.2942]]}}, "notes_on_the_results": {"notes": ["Through its 6 O, Na1 shares edges with 6 Na, 4 Li and 2 Np, and corners with 6 Np. Through its 6 O, Na2 shares edges with 6 Na, 2 Li and 4 Np, and corners with 6 Li. Through its 6 O, Li shares edges with 6 Na, 2 Li and 4 Np, and corners with 6 Na. Through its 6 O, Np shares edges with 6 Na, 4 Li and 2 Np, and corners with 6 Na.", "The magnetic order is undecided, since the lowest states are too close to rank with confidence.", "Occupations of the f shells' natural orbitals, out of 1 for each spin, with U = 1 eV on Np: Np, majority 1.00, 0.98, 0.45, 0.20, 0.19, 0.10, 0.08 and minority 0.30, 0.15, 0.14, 0.08, 0.06, 0.04, 0.00. These 5f orbitals are found without spin–orbit coupling, which would mix them, so the real states are combinations of them.", "The electrons with a U may settle in several states, and this is the lowest that a search found in this cell.", "The band gap is indirect, from the zone-boundary point k = (0.5, 0, −0.5) to a point near k = (0.5, 0.33, −0.5). Both edges of the gap belong to the majority spin. The least direct gap within one spin lies at the zone-boundary point k = (0.5, 0, −0.5). Here k is in the reciprocal axes of the conventional cell."]}, "run_times": {"relaxation_and_ground_state": ["The learned potential PET-OMat, first guess at the structure, which DFT may not use (8 atoms): 8 s on 4 vCPUs (AMD EPYC).", "r²SCAN+U single point, 14 runs: from 10 s (8 atoms, 54 k-points, spin-polarised, light settings) to 55 s (16 atoms, 48 k-points, spin-polarised, light settings) on 4 vCPUs (Intel Xeon), summing to 6.4 min.", "r²SCAN+U single point, 5 runs (spin-polarised): from 14 s (8 atoms, 96 k-points) to 28 s (16 atoms, 210 k-points) on 16 vCPUs (Intel Xeon), summing to 99 s.", "r²SCAN+U search for the lowest filling of the orbitals, 2 runs (8 atoms, 45 k-points, spin-polarised, light settings): 14 to 15 s each on 4 vCPUs (Intel Xeon).", "r²SCAN+U relaxation (8 atoms, 96 k-points, spin-polarised, 7 steps): 35 s on 16 vCPUs (Intel Xeon).", "r²SCAN+U single point with band energies, 2 runs (8 atoms, 420 k-points, spin-polarised): 31 s (bands at 152 k-points) and 33 s (bands at 27 k-points) on 16 vCPUs (Intel Xeon).", "r²SCAN+U single point with band energies (8 atoms, 54 k-points, bands at 20 k-points, spin-polarised): 24 s on 4 vCPUs (Intel Xeon).", "r²SCAN+U+SOC single point with band energies (8 atoms, 54 k-points, bands at 20 k-points): 99 s on 4 vCPUs (Intel Xeon).", "Together these used 89 vCPU-minutes."]}}